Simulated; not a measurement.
{"formula": "Li2MgSiO4", "space_group": "P2_1/c", "property": "refractive index and optical absorption", "method": {"name": "r²SCAN by independent particles, moved to HSE06's gap, without excitons, local fields, phonons or spin–orbit coupling", "program": "dft", "known_error": "In our tests on 54 crystals with direct gaps over 1.2 eV, it missed the refractive index measured below the gap by 3% on average, while Abbe numbers were about a quarter too high, and absorption near the edge was often only half the measured."}, "notes": ["The onsets share the error of HSE06's gap. In our tests on 19 crystals other than halides to which it gave over 6 eV, HSE06 missed the measured gap, mostly an edge of absorption, by 0.65 eV on average, and was usually too narrow.", "The remaining notes are on the crystal's structure and ground state.", "The gap in r²SCAN is typically 20 to 30% too narrow, by our tests."], "structure": {"cell": {"a": 4.982, "b": 10.675, "c": 7.974, "beta": 128.15}, "sites": [["Li", "4e", 0.0343, 0.0742, 0.2373], ["Li", "4e", 0.1884, 0.1621, 0.9969], ["Mg", "4e", 0.3089, 0.6652, 0.0005], ["Si", "4e", 0.4357, 0.0866, 0.749], ["O", "4e", 0.1054, 0.0902, 0.7473], ["O", "4e", 0.2455, 0.6605, 0.5391], ["O", "4e", 0.329, 0.1593, 0.5336], ["O", "4e", 0.4566, 0.0579, 0.2489]], "relaxed_in": "r²SCAN", "starting_structure": "a measured one from the Crystallography Open Database"}, "values": {"refractive_index_at_long_wavelengths": 1.57, "electronic_permittivity": 2.48, "refractive_index_at_589_nm": 1.59, "birefringence_at_long_wavelengths": 0.007, "birefringence_at_589_nm": 0.007, "abbe_number": 71, "onset_of_direct_absorption_at_1_per_μm_eV": 7.28, "onset_above_band_gap_eV": 0.61, "onset_of_direct_absorption_at_10_per_μm_eV": 7.8, "direct_absorption_at_589_nm_per_μm": 0, "efficiency_of_an_ideal_solar_cell_0.5_μm_thick_by_direct_absorption_percent": 0.0}, "ground_state": {"method": "r²SCAN", "program": "dft", "energy_above_hull_meV_per_atom": 0, "magnetic_order": "none"}, "notes_on_the_results": {"notes": ["Every transition is moved up by 1.09 eV, which makes the least direct gap 6.67 eV, as in HSE06. That is also its band gap.", "The transition across r²SCAN's least direct gap, at Γ, is forbidden or nearly so: its Kane energy 2|p|²/m is under 0.01 eV. The first transition at that point whose mean Kane energy is 1 eV or more lies 0.60 eV higher.", "Direct absorption that is under 1 per μm, but can still matter in a thick piece, begins at the least direct gap of 6.67 eV.", "Some polarisation reaches 1 per μm at 7.25 eV, and at 7.39 eV all of them do, a spread of 0.14 eV. The first polarisation lies at 11° from a and the last along b, 90° apart.", "Up to 14 eV, the mean ε₂, smoothed, has a peak of 2.7 at 11.5 eV."]}, "run_times": {"this_property": ["HSE06 single point with band energies (32 atoms, 18 k-points, bands at 7 k-points): 34 s on 16 vCPUs (AMD EPYC).", "r²SCAN single point with independent-particle optics (32 atoms, 48 k-points, 85 empty bands): 9.6 min on 4 vCPUs (AMD EPYC).", "r²SCAN single point with independent-particle optics (32 atoms, 48 k-points, 1 k-point for the optics, 58 empty bands): 12 s on 16 vCPUs (AMD EPYC).", "Together these used 50 vCPU-minutes."]}}